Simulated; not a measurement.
{"formula": "BaGa2Br8", "space_group": "P2/c", "property": "electric field gradients and quadrupole couplings", "method": {"name": "r²SCAN+rVV10", "program": "dft", "known_error": "In our tests on 74 crystals, 83 quadrupole couplings of various elements lay typically 10% from the measured ones, and within 25% four times in five, though small ones can be far off."}, "notes": ["The gradients are for atoms at rest. Vzz is the tensor's principal value of largest size. A coupling is the size of eQVzz/h, for the isotope's tabulated quadrupole moment Q (Stone, IAEA, INDC(NDS)-0833, 2021). A site's number counts its element's sites in the structure's order.", "The remaining notes are on the crystal's structure and ground state.", "The gap of a halide in r²SCAN+rVV10 is typically 25 to 35% too narrow, by our tests."], "caution": "Some of these results are doubtful; see the notes after them.", "values": {"sites": {"Ba": {"Vzz_1e21_V_per_m2": 4.11, "asymmetry": 0.8, "isotope": "137Ba", "quadrupole_coupling_size_MHz": 23.5, "highest_NQR_line_MHz": 12.9}, "Ga": {"Vzz_1e21_V_per_m2": -0.77, "asymmetry": 0.77, "isotope": "69Ga", "quadrupole_coupling_size_MHz": 3.18, "highest_NQR_line_MHz": 1.74}, "Br1": {"Vzz_1e21_V_per_m2": 35.1, "asymmetry": 0.18, "Vzz_axis": "towards a neighbouring Ga", "isotope": "79Br", "quadrupole_coupling_size_MHz": 262, "highest_NQR_line_MHz": 132}, "Br2": {"Vzz_1e21_V_per_m2": 38.1, "asymmetry": 0.24, "Vzz_axis": "towards a neighbouring Ga", "isotope": "79Br", "quadrupole_coupling_size_MHz": 285, "highest_NQR_line_MHz": 144}, "Br3": {"Vzz_1e21_V_per_m2": 37.8, "asymmetry": 0.21, "Vzz_axis": "towards a neighbouring Ga", "isotope": "79Br", "quadrupole_coupling_size_MHz": 282, "highest_NQR_line_MHz": 142}, "Br4": {"Vzz_1e21_V_per_m2": 37.3, "asymmetry": 0.29, "Vzz_axis": "towards a neighbouring Ga", "isotope": "79Br", "quadrupole_coupling_size_MHz": 279, "highest_NQR_line_MHz": 141}}}, "structure": {"cell": {"a": 8.077, "b": 7.394, "c": 13.149, "beta": 103.19}, "sites": [["Ba", "2e", 0, 0.1366, 0.25], ["Ga", "4g", 0.2084, 0.2811, 0.947], ["Br", "4g", 0.0812, 0.2107, 0.6068], ["Br", "4g", 0.2688, 0.4297, 0.3937], ["Br", "4g", 0.2927, 0.2795, 0.1296], ["Br", "4g", 0.3591, 0.0693, 0.8715]], "relaxed_in": "r²SCAN+rVV10", "starting_structure": "a guess, made by putting other elements into another crystal's structure, and relaxing or resizing it with learned potentials"}, "ground_state": {"method": "r²SCAN+rVV10", "program": "dft", "energy_above_hull_meV_per_atom": 0, "magnetic_order": "none"}, "notes_on_the_results": {"notes": ["By Löwdin's projections, Br2's p orbital along the axis of Vzz holds 1.55 electrons, and the two across it 1.89 each on average; Br3's p orbital along the axis of Vzz holds 1.55 electrons, and the two across it 1.88 each on average; Br4's p orbital along the axis of Vzz holds 1.55 electrons, and the two across it 1.88 each on average. These counts move charge from anions to cations, so they compare only between sites with like neighbours, and to about 0.03 electron. In our tests such counts followed large changes of a gradient, but not always those of about 10%.", "Where the asymmetry is near 1, Vzz's sign and axis say little.", "The remaining notes are on the crystal's structure and ground state.", "Learned potentials relaxed some other structures of this formula and put them higher, and DFT didn't calculate them, so one may still be lower."]}, "run_times": {"this_property": ["r²SCAN+rVV10 single point with electric field gradients (22 atoms, 60 k-points): 47 s on 16 vCPUs (Intel Xeon).", "r²SCAN+rVV10 single point (22 atoms, 60 k-points): 30 s on 16 vCPUs (Intel Xeon).", "Together these used 21 vCPU-minutes."]}}